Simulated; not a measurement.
{"formula": "La3IrSi2", "space_group": "Pnma", "property": "Mössbauer parameters", "of": {"nucleus": "193Ir"}, "method": {"name": "r²SCAN", "program": "dft", "known_error": "These runs use's own PAW data, which differ from the ground state's."}, "notes": ["Spin–orbit coupling is left out, which can move the gradients at and beside Ir. In our tests it moved some heavy elements' by next to nothing, and Bi's in Bi₂Se₃ by over half."], "structure": {"cell": {"a": 12.2, "b": 4.387, "c": 11.731}, "sites": [["La", "4c", 0.0588, 0.25, 0.1222], ["La", "4c", 0.2162, 0.25, 0.7996], ["La", "4c", 0.3829, 0.25, 0.0556], ["Ir", "4c", 0.1275, 0.25, 0.3594], ["Si", "4c", 0.2974, 0.25, 0.4907], ["Si", "4c", 0.4717, 0.25, 0.8143]], "relaxed_in": "r²SCAN", "starting_structure": "a calculated one from the Alexandria database"}, "values": {"sites": {"Ir": {"isomer_shift_mm_per_s": 1.25, "quadrupole_splitting_mm_per_s": 8.42, "Vzz_1e21_V_per_m2": 54.1, "asymmetry": 0.25, "Vzz_axis": "at 87° to its shortest bond (to Si)"}}}, "ground_state": {"method": "r²SCAN", "program": "dft", "energy_above_hull_meV_per_atom": 21, "magnetic_order": "none"}, "notes_on_the_results": {"notes": ["The parameters are for atoms at rest. Velocities are for the γ ray of 73 keV. The splitting has the sign of eQVzz, for the ground level's tabulated quadrupole moment Q of +751 mb (Stone, IAEA, INDC(NDS)-0833, 2021).", "By Löwdin's projections in the DFT code, Ir's d orbitals hold 8.02 electrons, and dxy + dx²−y² − (dxz + dyz)/2 − dz² is −0.08, with z along the axis of Vzz. These counts move charge from anions to cations, so they compare only between sites with like neighbours, and to about 0.03 electron. A positive imbalance makes Vzz more positive, but uneven p orbitals, which aren't counted, often outweigh it.", "The isomer shift is against Ir metal, from the density at the nucleus by a straight line that is fitted to the measured shifts of 7 sites. So few sites make the known error itself unsure, and five of them are complex ions, which we calculated in salts of our own choice."]}, "run_times": {"this_property": ["r²SCAN single point with electric field gradients (24 atoms, 320 k-points): 5.1 min on 4 vCPUs (Intel Xeon).", "r²SCAN single point with electric field gradients on a coarser k-mesh as a check (24 atoms, 144 k-points): 1.9 min on 4 vCPUs (Intel Xeon).", "r²SCAN single point (24 atoms, 144 k-points): 32 s on 16 vCPUs (AMD EPYC).", "Together these used 36 vCPU-minutes."]}}